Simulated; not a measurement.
{"formula": "La2Si2O7", "space_group": "P1", "property": "Seebeck coefficient against doping and temperature", "of": {"carriers": "electrons"}, "method": {"name": "Boltzmann equation at a constant relaxation time, on HSE06's bands with spin–orbit coupling, as our own script fitted them to its levels and r²SCAN's", "program": "The DFT code and BoltzTraP2 26.3.1"}, "notes": ["BoltzTraP2 interpolated the bands from 512 k-points that symmetry leaves distinct, and misses further points near the edges by about 2 meV.", "Each mass is that of one parabolic band with as many electrons and the same conductivity or Seebeck coefficient.", "The values without an axis are for grains of all orientations side by side. In so low a symmetry the axes are the conductivity's principal ones, which are found anew at each doping and temperature.", "While one sign of carrier conducts, the coefficient depends on how the relaxation time changes with energy, and not on its length. The second set of values has scattering in proportion to the density of states, which in doped crystals missed measurements by more, nearly always falling short, and sometimes had the wrong sign.", "The highest power factor is sought among the dopings of 10¹⁷ to 10²¹ per cm³ that give the coefficient the carriers' own sign, and leave the Fermi level within 0.5 eV of the gap.", "Doping only moves the Fermi level in the static crystal's bands, which is crude at 10²¹ per cm³. Phonon drag and polarons are left out, and whether the crystal can be so doped or so heated isn't calculated.", "The remaining notes are on the crystal's structure and ground state.", "The gap in r²SCAN is typically 20 to 30% too narrow, by our tests."], "caution": "Some of these results are doubtful; see the notes after them.", "values": {"seebeck_coefficient_microvolt_per_K": null}, "structure": {"cell": {"a": 6.768, "b": 6.952, "c": 6.988, "alpha": 63.68, "beta": 88.03, "gamma": 88.82}, "sites": [["La", "1a", 0, 0, 0], ["La", "1a", 0.0624, 0.5271, 0.481], ["La", "1a", 0.3081, 0.003, 0.4921], ["La", "1a", 0.5745, 0.4412, 0.8538], ["Si", "1a", 0.1111, 0.4818, 0.9661], ["Si", "1a", 0.4614, 0.8725, 0.0539], ["Si", "1a", 0.5766, 0.4371, 0.3561], ["Si", "1a", 0.8082, 0.0183, 0.497], ["O", "1a", 0.0267, 0.6077, 0.0987], ["O", "1a", 0.2397, 0.6227, 0.7421], ["O", "1a", 0.2565, 0.2794, 0.0967], ["O", "1a", 0.3138, 0.9631, 0.857], ["O", "1a", 0.3205, 0.8202, 0.2652], ["O", "1a", 0.3667, 0.3552, 0.4779], ["O", "1a", 0.5556, 0.6257, 0.107], ["O", "1a", 0.6385, 0.0407, 0.01], ["O", "1a", 0.6437, 0.8488, 0.6441], ["O", "1a", 0.6755, 0.2317, 0.3233], ["O", "1a", 0.7085, 0.5079, 0.4982], ["O", "1a", 0.9316, 0.3906, 0.874], ["O", "1a", 0.9541, 0.9165, 0.3747], ["O", "1a", 0.9636, 0.1155, 0.6073]], "relaxed_in": "r²SCAN", "starting_structure": "a guess, made by putting other elements into another crystal's structure, and relaxing or resizing it with learned potentials"}, "ground_state": {"method": "r²SCAN", "program": "dft", "energy_above_hull_meV_per_atom": 18, "magnetic_order": "none"}, "notes_on_the_results": {"notes": ["The fit to HSE06's levels misses by more than our check allows. So the figures are only a guide, and aren't counted as this crystal's values.", "The bands are r²SCAN's, corrected by a fit to HSE06's own levels at 68 k-points. Near the edges the fit misses a point that is left out of it by about 46 meV, on average.", "The bands have a gap of 6.14 eV, against a gap of 5.00 eV in r²SCAN with spin–orbit coupling. HSE06 places f bands only roughly, so these results would be unreliable if the narrow f bands of La lay near a band edge, which this calculation doesn't tell.", "Within 0.3 eV of their bottom, the conduction bands have minima at a point near k = (0.22, 0.02, 0) (2 valleys) and at a point near k = (0.07, 0.2, 0.23) (2 valleys, with one spin, 0.01 eV higher). Here k is in the reciprocal axes of the conventional cell. Near the conduction band's bottom the fit misses one of HSE06's own levels by 281 meV, so a valley there may be only the fit's, and the electrons' masses and coefficients may be well off. Valleys with a barrier of under 15 meV between them count as one. Where the coupling parts the spins, a valley that is named for a point may lie beside it.", "The remaining notes are on the crystal's structure and ground state.", "The crystal lies 18 meV per atom above another structure of this formula, in space group P4_1."], "on_the_method": {"known_error": "In our only tests with gaps over 1 eV in r²SCAN, on three oxides and TiCoSb, whose gaps reach 2.2 eV, it fell short of all 14 measured coefficients, typically by a third."}}, "run_times": {"this_property": ["r²SCAN+SOC single point with band energies, 9 runs (22 atoms, 36 k-points): from 32 s (bands at 14 k-points) to 2.1 min (bands at 67 k-points) on 16 vCPUs, summing to 13 min.", "Gaussian-process model of a hybrid's correction to the bands, 5 runs: 2 to 9 s each on 4 vCPUs, summing to 28 s.", "HSE06+SOC single point with band energies, 8 runs (22 atoms, 3×3×3 k-mesh, light settings): from 2.3 min (bands at 6 k-points) to 3.7 min (bands at 9 k-points) on 32 vCPUs (AMD EPYC), summing to 24 min.", "BoltzTraP2, band interpolation and Boltzmann transport (22 atoms, 30 bands, 512 irreducible k-points): 14 s on 4 vCPUs (Intel Xeon).", "BoltzTraP2, band interpolation and search for valleys (22 atoms, 30 bands, 512 irreducible k-points): 5 s on 4 vCPUs (Intel Xeon).", "Together these used 17 vCPU-hours."]}}